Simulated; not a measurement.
{"formula": "BiMnSbO6", "space_group": "P-31c", "property": "Mössbauer parameters", "of": {"nucleus": "121Sb"}, "method": {"name": "r²SCAN", "program": "dft", "known_error": "In our tests its isomer shifts missed 16 measured ones by 0.5 mm/s on average, and its quadrupole couplings missed 83 measured ones of various elements, three of them Sb's, by 10% in the median."}, "notes": ["Those differ slightly, which adds to the error of any difference between the runs, and can by itself fail a check.", "The parameters are for atoms at rest. Velocities are for the γ ray of 37.13 keV. They are calculated without the U, on the structure and in the magnetic order that r²SCAN+U gave. The coupling is eQVzz, for the ground level's tabulated quadrupole moment Q of −543 mb (Stone, IAEA, INDC(NDS)-0833, 2021).", "The hyperfine field rests on the calculated magnetic order, leaves out its orbital and dipolar parts, and isn't given as a value. At Sb in Pd₂MnSb it was 15% too large (Phys. Rev. C 13, OSTI 7362589).", "The isomer shift is against InSb, from the density at the nucleus by a straight line that is fitted to the measured shifts of 16 sites. In our tests that line put InSb itself at +0.47 mm/s, and not at zero. How well it ranks similar crystals hasn't been tested.", "Spin–orbit coupling is left out, which can move the gradients at and beside Bi and Sb. In our tests it moved some heavy elements' by next to nothing, and Bi's in Bi₂Se₃ by over half.", "The gradients are those of the magnetic state, whose order, uneven filling of the orbitals or slight distortion can give a site a gradient or an asymmetry that the structure's symmetry forbids.", "The remaining notes are on the crystal's structure and ground state.", "In our tests on oxides, the gap in r²SCAN with a U missed measured ones by 0.5 eV on average, and was about as often too wide as too narrow.", "With spin–orbit coupling a gap in r²SCAN+U is usually too narrow, so it needn't be nearer the real one than the gap without.", "r²SCAN+U can choose the wrong magnetic order, or give one to a crystal that really has none."], "caution": "The crystal's structure or ground state is in some doubt; see the notes after the results.", "structure": {"cell": {"a": 5.138, "c": 9.971}, "sites": [["Bi", "2b", 0, 0, 0], ["Mn", "2c", "1/3", "2/3", 0.25], ["Sb", "2d", "2/3", "1/3", 0.25], ["O", "12i", 0.0112, 0.3765, 0.1426]], "relaxed_in": "r²SCAN+U (U = 1.7 eV on Mn)", "starting_structure": "a guess, made by putting other elements into another crystal's structure, and relaxing or resizing it with learned potentials"}, "values": {"sites": {"Sb": {"isomer_shift_mm_per_s": 7.69, "quadrupole_coupling_mm_per_s": -2.01, "Vzz_1e21_V_per_m2": 4.59, "asymmetry": 0.02, "Vzz_axis": "along c", "contact_hyperfine_field_T": null}}}, "ground_state": {"method": "r²SCAN+U", "program": "dft", "energy_above_hull_meV_per_atom": 0, "magnetic_order": "antiferromagnetic"}, "notes_on_the_results": {"notes": ["At Sb the calculation gives a contact hyperfine field of size 8.5 T.", "By Löwdin's projections, Sb's valence shell holds 1.00 s and 1.78 p electrons, of which the p orbital along the axis of Vzz holds 0.58 electrons, and the two across it 0.60 each on average. These counts move charge from anions to cations, so they compare only between sites with like neighbours, and to about 0.03 electron. In our tests an imbalance of under 0.2 electron followed the gradient poorly. In a few test crystals an s electron was worth about −19 mm/s of shift, and a p electron +1.", "The remaining notes are on the crystal's structure and ground state.", "The ground state's band edges weren't searched for again with spin–orbit coupling, so its gap with that may be too wide."]}, "run_times": {"this_property": ["r²SCAN single point, 2 runs (36 atoms, spin-polarised): 14 s (24 k-points) and 24 s (90 k-points) on 16 vCPUs (AMD EPYC).", "r²SCAN single point with electric field gradients (36 atoms, 90 k-points, spin-polarised): 32 s on 16 vCPUs (AMD EPYC).", "r²SCAN single point (36 atoms, 90 k-points, spin-polarised): 42 s on 16 vCPUs (AMD EPYC).", "Together these used 30 vCPU-minutes."]}}